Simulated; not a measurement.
{"formula": "Na2CeNiF8", "space_group": "P-1", "property": "effective masses", "method": {"name": "r²SCAN+U without spin–orbit coupling or phonons, as the bare bands' conductivity masses, averaged over each edge's carriers at 300 K", "program": "The DFT code and BoltzTraP2 26.3.1"}, "notes": ["A carrier's mass is the harmonic mean over directions.", "The distance to the next band is the least at one k-point, among the states within 0.1 eV of the edge.", "The moments are held in their order, which a real crystal may have lost at 300 K. Another order, even of nearly the same energy, can halve or double a heavy mass.", "Values are capped at 50 mₑ. A heavier mass is only rough, and the interpolation's noise can make it far too light.", "These masses can depend strongly on the U, and with the same U two codes differed by a quarter in one of our tests. Real carriers in such a crystal may hop as small polarons, which are left out.", "The remaining notes are on the crystal's structure and ground state.", "In our tests on five chlorides and bromides, the gap in r²SCAN with a U was up to 1.5 eV too narrow. We have tested no fluoride, whose gap may be several eV too narrow.", "r²SCAN+U can choose the wrong magnetic order, or give one to a crystal that really has none."], "caution": "Some of these results are doubtful; see the notes after them.", "structure": {"cell": {"a": 3.703, "b": 5.32, "c": 7.941, "alpha": 86.75, "beta": 89.84, "gamma": 89}, "sites": [["Na", "2i", 0.4975, 0.4606, 0.2881], ["Ce", "1a", 0, 0, 0], ["Ni", "1b", 0, 0, 0.5], ["F", "2i", 0.0079, 0.3182, 0.8192], ["F", "2i", 0.0078, 0.155, 0.2704], ["F", "2i", 0.4489, 0.7787, 0.464], ["F", "2i", 0.5005, 0.7704, 0.9532]], "relaxed_in": "r²SCAN+U (U = 1 eV on Ce and 2.4 eV on Ni)", "starting_structure": "a calculated one from the Alexandria database"}, "values": {"electron_mass_mₑ": 13, "electron_masses_by_direction_mₑ": {"along a": 4.3, "along b": "over 50", "normal to the ab plane": "over 50"}, "electron_density_of_states_mass_mₑ": 20, "effective_density_of_conduction_states_at_300_K_per_cm3": 2.2e+21, "distance_to_the_next_conduction_band_of_its_spin_eV": 0.03, "hole_mass_mₑ": 8.0, "hole_masses_by_direction_mₑ": {"at 3° from [1−10]": 3.3, "at 4° from c": 23, "at 24° from [110]": 32}, "hole_density_of_states_mass_mₑ": 7.4, "effective_density_of_valence_states_at_300_K_per_cm3": 5.1e+20, "distance_to_the_next_valence_band_of_its_spin_eV": 0.1}, "ground_state": {"method": "r²SCAN+U", "program": "dft", "energy_above_hull_meV_per_atom": 90, "magnetic_order": "antiferromagnetic"}, "notes_on_the_results": {"notes": ["Electrons: 4.31 mₑ along a, 6600 along b and 10000 normal to the ab plane, with a harmonic mean of 12.9. Their density-of-states mass, with all bands and valleys, is 19.6 mₑ. At the edge's own wavevector, the next band of its spin lies 0.11 eV higher. Among the states within 0.1 eV of the edge, that vertical distance falls to about 0.03 eV.", "The gap of these bands, 1.63 eV, is well under HSE06's, 3.00, but HSE06 can overstate the gaps of such compounds, so either may be the nearer.", "The conduction band may be cerium's 4f, which r²SCAN misplaces.", "The magnetic cell is twice as large as the crystal's primitive cell. That folds the bands, so the next band can be the same one, brought from another wavevector."], "on_the_method": {"known_error": "We have no test on magnets or on bands as narrow as its electrons' and holes', whose masses depend strongly on the functional and the U, and whose real carriers often hop as small polarons."}}, "run_times": {"this_property": ["r²SCAN+U single point with band energies, 5 runs (24 atoms, 128 k-points, spin-polarised): from 29 s (bands at 1 k-point) to 98 s (bands at 320 k-points) on 16 vCPUs, summing to 6.4 min.", "BoltzTraP2, band interpolation and Boltzmann transport (24 atoms, 32 bands, 361 irreducible k-points): 7 s on 4 vCPUs (AMD EPYC).", "Together these used 1.7 vCPU-hours."]}}